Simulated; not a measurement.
{"formula": "Rb4BrCl3", "space_group": "Cmmm", "property": "relaxed structure and formation energy", "method": {"name": "r²SCAN+rVV10", "program": "dft"}, "notes": ["A learned potential took the relaxation's first steps, and DFT finished it. No distortion of lower symmetry was looked for, except any that an order of spins or orbitals brings, so the crystal may be unstable against one.", "The hull is built from a list of measured and predicted phases of these elements, in the same method. Most of those were relaxed by a learned potential and then loosely by DFT, which in a few left the potential's cell as it was.", "A label such as Rb1 counts that element's sites, in the structure's order.", "The formation energy is relative to bcc Rb, solid Br₂ and Cl₂ molecules.", "Our list of phases has no other structure of this formula, so none was compared.", "The gap of a halide in r²SCAN+rVV10 is typically 25 to 35% too narrow, by our tests."], "structure": {"cell": {"a": 9.37, "b": 13.247, "c": 4.683}, "sites": [["Rb", "4g", 0.2418, 0, 0], ["Rb", "4j", 0, 0.246, 0.5], ["Br", "2c", 0.5, 0, 0.5], ["Cl", "2d", 0, 0, 0.5], ["Cl", "4e", 0.25, 0.25, 0]], "relaxed_in": "r²SCAN+rVV10", "before_relaxation": {"source": "a calculated one from the Alexandria database", "space_group": "Cmmm", "cell": {"a": 9.632, "b": 13.555, "c": 4.77}, "sites": [["Rb", "4g", 0.24, 0, 0], ["Rb", "4j", 0, 0.2455, 0.5], ["Br", "2c", 0.5, 0, 0.5], ["Cl", "2d", 0, 0, 0.5], ["Cl", "4e", 0.25, 0.25, 0]]}}, "values": {"formation_energy_eV_per_atom": -2.199, "energy_above_hull_meV_per_atom": 8, "cohesive_energy_eV_per_atom": 3.29, "band_gap_eV": 5.17, "gap_is_direct": true, "least_direct_gap_eV": 5.17, "density_g_per_cm3": 3.02, "volume_Å3_per_atom": 36.33, "magnetic_order": "none", "dimensions_of_bonding": 3, "is_polar": false, "nearest_neighbours_Å": {"Rb–Cl": 3.26, "Rb–Br": 3.37}, "neighbours": {"Rb1": "4 Cl (2 at 3.26 and 2 at 3.31 Å) and 2 Br at 3.37 Å [RbCl₄Br₂ octahedron]", "Rb2": "5 Cl (1 at 3.26 and 4 at 3.31 Å) and 1 Br at 3.37 Å [RbCl₅Br octahedron]", "Br": "6 Rb at 3.37 Å", "Cl1": "6 Rb at 3.26 Å", "Cl2": "6 Rb at 3.31 Å"}, "lowest_mixture_of_other_formulas": [{"formula": "RbCl", "space_group": "Pm-3m", "share_of_atoms": 0.75, "formation_energy_eV_per_atom": -2.282, "structure_is_from": "the Materials Project"}, {"formula": "RbBr", "space_group": "Pm-3m", "share_of_atoms": 0.25, "formation_energy_eV_per_atom": -1.985, "structure_is_from": "the Materials Project"}], "energy_above_that_mixture_meV_per_atom": 8}, "notes_on_the_results": {"notes": ["The RbCl in the mixture lies 5 meV per atom below its usual form, which is in space group Fm-3m (COD 9009736).", "The RbBr in the mixture lies 3 meV per atom below its usual form, which is in space group Fm-3m (COD 9009737).", "The relaxed crystal is itself among the listed phases, one from Alexandria.", "No moments survive from a start with parallel spins.", "The band gap is direct, at Γ."], "on_the_method": {"known_error": "On compounds with a large volume per atom in our tests, it missed measured formation enthalpies by 0.06 eV per atom and volumes by 1.7% on average. Its competing phases and elements may have used any of our builds. Put on one zero, their energies agreed within 0.13 meV per atom in nine of ten, but about one magnetic run in fifty ended in another state."}}, "run_times": {"relaxation_and_ground_state": ["The learned potential PET-MAD, first guess at the structure, which DFT may not use (8 atoms): 15 s on 4 vCPUs (AMD EPYC).", "r²SCAN+rVV10 single point (8 atoms, 32 k-points, spin-polarised): 11 s on 4 vCPUs (Intel Xeon).", "r²SCAN+rVV10 relaxation (8 atoms, 32 k-points, 5 steps): 15 s on 4 vCPUs (Intel Xeon).", "r²SCAN+rVV10 relaxation (8 atoms, 128 k-points, 2 steps): 4 s on 16 vCPUs (Intel Xeon).", "r²SCAN+rVV10 single point with band energies (8 atoms, 32 k-points, bands at 79 k-points): 8 s on 16 vCPUs (Intel Xeon).", "r²SCAN+rVV10 single point with band energies (8 atoms, 32 k-points, bands at 5 k-points): 4 s on 4 vCPUs (AMD EPYC).", "Together these used 6.2 vCPU-minutes."]}}